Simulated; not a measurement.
{"formula": "Ca2Ni6GeC", "space_group": "R-3m", "property": "relaxed structure and formation energy", "method": {"name": "r²SCAN", "program": "dft", "known_error": "On alloys and other crystals with few anions or none in our tests, it missed measured formation enthalpies by 0.05 eV per atom and volumes by 1.5% on average. Its competing phases and elements may have used any of our builds. Put on one zero, their energies agreed within 0.13 meV per atom in nine of ten, but about one magnetic run in fifty ended in another state."}, "notes": ["A learned potential took the relaxation's first steps, and DFT finished it. No distortion of lower symmetry was looked for, except any that an order of spins or orbitals brings, so the crystal may be unstable against one.", "The hull is built from a list of measured and predicted phases of these elements, in the same method. Most of those were relaxed by a learned potential and then loosely by DFT, which in a few left the potential's cell as it was.", "In our tests the cohesive energies of 22 transition metals missed by 0.4 eV per atom on average, and a compound carries its elements' errors in proportion.", "The states at the Fermi level are averaged over about 0.1 eV.", "Our list of phases has no other structure of this formula, so none was compared."], "values": {"formation_energy_eV_per_atom": -0.26, "energy_above_hull_meV_per_atom": 0, "cohesive_energy_eV_per_atom": 4.62, "band_gap_eV": 0.0, "states_at_fermi_level_per_eV_per_atom": 0.41, "unenhanced_sommerfeld_coefficient_mJ_per_K2_per_mol_of_atoms": 0.96, "density_g_per_cm3": 6.18, "volume_Å3_per_atom": 13.9, "magnetic_order": "none", "dimensions_of_bonding": 3, "is_polar": false, "nearest_neighbours_Å": {"Ni–C": 1.88, "Ni–Ge": 2.39, "Ca–Ni": 2.85}, "neighbours": {"Ca": "12 Ni (6 at 2.85, 3 at 3.22 and 3 at 3.27 Å), 3 Ge at 3.18 Å and 3 Ca at 3.51 Å", "Ni": "1 C at 1.88 Å, 1 Ge at 2.39 Å, 4 Ni (2 at 2.48 and 2 at 2.50 Å) and 4 Ca (2 at 2.85, 1 at 3.22 and 1 at 3.27 Å) [2 more Ni at 2.82 Å]", "Ge": "6 Ni at 2.39 Å and 6 Ca at 3.18 Å [icosahedron]", "C": "6 Ni at 1.88 Å [CNi₆ octahedron, angles 83 to 97°]"}, "lowest_mixture_of_other_formulas": [{"formula": "CaNi4Ge", "space_group": "Cmmm", "share_of_atoms": 0.561, "formation_energy_eV_per_atom": -0.305, "structure_is_by_analogy": true}, {"formula": "Ca2Ni7", "space_group": "R-3m", "share_of_atoms": 0.215, "formation_energy_eV_per_atom": -0.105, "structure_is_from": "the Materials Project"}, {"formula": "CaNiC2", "space_group": "Cc", "share_of_atoms": 0.2, "formation_energy_eV_per_atom": -0.273, "structure_is_from": "our own calculations"}, {"formula": "Ca4Ni4Ge3", "space_group": "Cmcm", "share_of_atoms": 0.024, "formation_energy_eV_per_atom": -0.534, "structure_is_from": "the Materials Project"}], "energy_above_that_mixture_meV_per_atom": 0}, "structure": {"cell": {"a": 5.292, "c": 17.186}, "sites": [["Ca", "6c", 0, 0, 0.283], ["Ni", "18h", 0.156, 0.844, 0.1116], ["Ge", "3a", 0, 0, 0], ["C", "3b", 0, 0, 0.5]], "relaxed_in": "r²SCAN", "before_relaxation": {"source": "a guess, made by putting other elements into another crystal's structure, and relaxing or resizing it with learned potentials", "space_group": "R-3m", "cell": {"a": 5.305, "c": 17.176}, "sites": [["Ca", "6c", 0, 0, 0.2835], ["Ni", "18h", 0.1565, 0.8435, 0.1116], ["Ge", "3a", 0, 0, 0], ["C", "3b", 0, 0, 0.5]]}}, "notes_on_the_results": {"notes": ["The formation energy is relative to fcc Ca, ferromagnetic fcc Ni, diamond Ge and graphite.", "The relaxed crystal is itself among the listed phases, one built by analogy with a form of Ca₂Ni₆SiC.", "No lower state came from starting with parallel spins."]}, "run_times": {"relaxation_and_ground_state": ["The learned potential PET-OMat, first guess at the structure, which DFT may not use (10 atoms): 9 s on 4 vCPUs (Intel Xeon).", "r²SCAN single point, 5 runs (10 atoms): from 7 s (245 k-points, light settings) to 16 s (675 k-points) on 4 vCPUs (AMD EPYC), summing to 60 s.", "r²SCAN relaxation (10 atoms, 320 k-points, 6 steps): 9 s on 16 vCPUs (AMD EPYC).", "r²SCAN single point with band energies (10 atoms, 432 k-points, bands at 165 k-points): 13 s on 16 vCPUs (AMD EPYC).", "Together these used 10 vCPU-minutes."]}}